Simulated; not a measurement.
{"formula": "Ba5AlAt5", "space_group": "C2/m", "property": "electric field gradients and quadrupole couplings", "method": {"name": "r²SCAN+rVV10", "program": "dft", "known_error": "In our tests on 74 crystals, 83 quadrupole couplings of various elements lay typically 10% from the measured ones, and within 25% four times in five, though small ones can be far off."}, "notes": ["The gradients are for atoms at rest. Vzz is the tensor's principal value of largest size. A coupling is the size of eQVzz/h, for the isotope's tabulated quadrupole moment Q (Stone, IAEA, INDC(NDS)-0833, 2021). A site's number counts its element's sites in the structure's order.", "Spin–orbit coupling is left out, which can move the gradients at and beside At. In our tests it moved some heavy elements' by next to nothing, and Bi's in Bi₂Se₃ by over half.", "We haven't compared a gradient at At1, At2 and At3 with measurement, so the known error doesn't cover it.", "The remaining notes are on the crystal's structure and ground state.", "Nearly all the compounds of At from which the hull is built are copies of like elements' compounds, so a missing competing phase is likelier than usual.", "Spin–orbit coupling, left out unless a result names it, is strong in At. In our r²SCAN tests it raised four astatides' formation energies by 0.2 eV per At atom, lowered KAtF₄'s by as much, and narrowed the astatides' gaps by up to 0.9 eV."], "caution": "Some of these results are doubtful; see the notes after them.", "structure": {"cell": {"a": 16.116, "b": 7.112, "c": 10.21, "beta": 109.22}, "sites": [["Ba", "2a", 0, 0, 0], ["Ba", "4i", 0.3456, 0, 0.1522], ["Ba", "4i", 0.3484, 0, 0.6888], ["Al", "2b", 0, 0.5, 0], ["At", "2d", 0, 0.5, 0.5], ["At", "4i", 0.1629, 0, 0.8165], ["At", "4i", 0.1811, 0, 0.3407]], "relaxed_in": "r²SCAN+rVV10", "starting_structure": "a guess, made by putting other elements into another crystal's structure, with its cell estimated from like compounds, by learned potentials and a fit to DFT's volumes"}, "values": {"sites": {"Ba1": {"Vzz_1e21_V_per_m2": -16.7, "asymmetry": 0.03, "isotope": "137Ba", "quadrupole_coupling_size_MHz": 95.3, "highest_NQR_line_MHz": 47.7}, "Ba2": {"Vzz_1e21_V_per_m2": -7.74, "asymmetry": 0.1, "isotope": "137Ba", "quadrupole_coupling_size_MHz": 44.2, "highest_NQR_line_MHz": 22.1}, "Ba3": {"Vzz_1e21_V_per_m2": -7.45, "asymmetry": 0.03, "isotope": "137Ba", "quadrupole_coupling_size_MHz": 42.5, "highest_NQR_line_MHz": 21.3}, "Al": {"Vzz_1e21_V_per_m2": 0.85, "asymmetry": 0.45, "Vzz_axis": "along b (towards a neighbouring Ba)", "isotope": "27Al", "quadrupole_coupling_size_MHz": 3.0, "highest_NQR_line_MHz": 0.869}, "At1": {"Vzz_1e21_V_per_m2": -19.5, "asymmetry": 0.11}, "At2": {"Vzz_1e21_V_per_m2": -5.36, "asymmetry": 0.83}, "At3": {"Vzz_1e21_V_per_m2": -5.19, "asymmetry": 0.28}}}, "ground_state": {"method": "r²SCAN+rVV10", "program": "dft", "energy_above_hull_meV_per_atom": 26, "magnetic_order": "none"}, "notes_on_the_results": {"notes": ["By Löwdin's projections, Al's p orbital along the axis of Vzz holds 0.87 electrons, and the two across it 0.92 each on average. These counts move charge from anions to cations, so they compare only between sites with like neighbours, and to about 0.03 electron. In our tests an imbalance of under 0.2 electron followed the gradient poorly.", "At Ba1, Ba2, Ba3, At1, At2 and At3, a coarser mesh of k-points may change the gradient by up to a quarter, or by 0.04 × 10²¹ V/m² where it is small.", "Where the asymmetry is near 1, Vzz's sign and axis say little.", "The remaining notes are on the crystal's structure and ground state.", "The ground state's bands, in r²SCAN+rVV10, touch or overlap only slightly, and that functional can close a real gap."]}, "run_times": {"this_property": ["r²SCAN+rVV10 single point with electric field gradients, 2 runs (11 atoms): 39 s (405 k-points) and 44 s (200 k-points) on 16 vCPUs.", "r²SCAN+rVV10 single point (11 atoms, 200 k-points): 77 s on 16 vCPUs (Intel Xeon).", "Together these used 43 vCPU-minutes."]}}